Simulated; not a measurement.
{"subject": "Diffusion of N along the coincidence interface of Cu(111) with two sheets of graphene", "series": ["Solutes and the host's own atoms diffusing along the coincidence interface of Cu(111) with two sheets of graphene, in which the moving element changes", "Diffusion of N along interfaces of Cu (fcc), in which the liner or cap changes"], "method": "Plane-wave PAW r²SCAN+rVV10, at a cutoff of 510 eV, with no spin–orbit coupling, zero-point energy, tunnelling or entropy. The periodic cell has 136 sites and one defect, 8.7 Å from its images. Its size is fixed, as are the atoms at its second interface, 15.5 Å away through the Cu and 6.6 Å on the other side. The sheets were kept from sliding as a whole. The perfect crystal's cell has 108 sites, and meshes that are about as dense. A learned potential proposed the defect's forms and the hops between them, some of several atoms at once, from 4.5 Å into the Cu, where heights are negative, to 1.0 Å beyond the interface. The guest wasn't tried on the sites of the C or inside that, where it may lie lower. An optimiser of ours then relaxed on r²SCAN+rVV10's forces the forms that might be lowest, and the forms and saddles of the lowest routes, aiming at 0.03 eV/Å, on 6 k-points and with a Gaussian smearing of 0.25 eV. Those runs had no spin. Hops in which atoms pass from site to site in a ring round the cell were left out. Each relaxed hop was traced from end to end, in steps that move no atom by more than about 1 Å, so a short one may have no points but its ends and its top. No frequencies were calculated. Each energy is a single point on 36 k-points, with a search for lower electronic states, extrapolated from a smearing of 0.15 eV. There the program solves a few k-points and interpolates to the rest, and the search's trials take a coarser mesh. The other methods are such single points on r²SCAN+rVV10's deciding structures, on 36 k-points, scaled to their own volume of Cu: rev-vdW-DF2 (480 eV, lengths × 1.0138) and RPBE+D4 (480 eV, lengths × 0.998). Lengths, charges and moments are r²SCAN+rVV10's. A route is a chain of hops that carries N on without end, at least partly along the named direction, and its migration barrier is its highest point over that defect's lowest form. Each activation energy counts from the lowest state in its own cell, so where the interface binds the mover it can have a higher one than the crystal and still carry more. An activation energy adds the cost of forming that defect from the lowest state of N in the same cell, with the host's atoms taken from or given to the perfect crystal. N was made to travel only as an interstitial.", "known_errors": "In random cases without a gap, a second search, twice as hard and on another potential, changed the easiest direction's value by 0.03 eV on average (2% of the mean value), and by over 0.1 eV in 4 of 32, and the other direction's by 0.02 eV on average (1% of the mean value), and by over 0.1 eV in 3 of 32. In tests, mostly of metals' grain boundaries, a new search in a cell of about twice the area changed the easiest direction's value by 0.15 eV on average (8% of the mean value), and by over 0.1 eV in 7 of 12, and the other direction's by 0.13 eV on average (6% of the mean value), and by over 0.1 eV in 3 of 11. One ordered boundary or interface at 0 K isn't a real one, which is more disordered and has many routes.", "lab_check": "This sort missed its lab check, of activation energies along wires' interfaces. Differences between liners or caps were off by 0.39 eV, or 128% of their measured size. Real liners and caps are often amorphous, and ours are crystals.", "clean_interface": {"method": "r²SCAN+rVV10", "surface_cells_of_wire_and_partner": [12, 13], "angle_between_their_shortest_lattice_vectors_deg": 16.1, "wire_strain_percent": 0, "partner_principal_strains_percent": [-1.5, -1.5], "wire_thickness_A": 15.5, "partner_thickness_A": 6.6, "wire_atoms_in_a_full_layer": 12, "wire_atoms_added_at_the_interface": 0, "wires_outer_layers": [{"atoms": 12, "spacing_from_the_partners_first_layer_A": 3.26}], "pairs_across_the_interface": {"Cu-C": {"shortest_A": 3.28}}, "work_of_separation_J_m2": 0.49, "work_of_parting_one_layer_within_the_wire_J_m2": 3.25, "found_by": "learned potentials' searches over translations and the number of the wire's atoms, with the lowest forms relaxed in r²SCAN+rVV10. The orientation and termination were chosen, and the interface was kept sharp."}, "in_the_perfect_crystal": [{"defect": "N on a site", "searched": {"PET-MAD": {"starts": 5, "forms": 1}, "r²SCAN+rVV10": {"forms": 1}}, "forms": [{"form": "A", "N": {"neighbours_A": {"Cu": [1.88, 1.88, 1.88, 1.89, 2.0]}, "next_atom_beyond_those_A": 2.99, "Voronoi_volume_A3": 9.6, "from_the_nearest_Cu_site_A": 1.58, "Bader_charge_e": -1.16}, "over_the_lowest_form_eV": {"r²SCAN+rVV10": 0.0}}], "lowest_form_over_the_lowest_state_of_N_here_eV": {"r²SCAN+rVV10": 0.87, "rev-vdW-DF2": 0.79, "RPBE+D4": 1.19}}, {"defect": "N as an interstitial", "searched": {"PET-MAD": {"starts": 23, "forms": 2, "paths": 8}, "r²SCAN+rVV10": {"forms": 2, "paths": 1, "further_tops_looked_at": 2}}, "forms": [{"form": "A", "N": {"neighbours_A": {"Cu": [1.91, 1.91, 1.91, 1.91, 1.91, 1.91]}, "next_atom_beyond_those_A": 3.12, "Voronoi_volume_A3": 6.9, "Bader_charge_e": -1.25}, "over_the_lowest_form_eV": {"r²SCAN+rVV10": 0.0}}, {"form": "B", "N": {"neighbours_A": {"Cu": [1.8, 1.81, 1.81, 1.81]}, "next_atom_beyond_those_A": 2.95, "Voronoi_volume_A3": 8.6, "Bader_charge_e": -1.09}, "over_the_lowest_form_eV": {"r²SCAN+rVV10": 1.12}}], "lowest_form_over_the_lowest_state_of_N_here_eV": {"r²SCAN+rVV10": 0.0, "rev-vdW-DF2": 0.0, "RPBE+D4": 0.0}, "main_hops": [{"hop": 1, "between_forms": ["A", "B"], "atoms_that_move_A": [["N", 1.52]], "N_at_the_top": {"neighbours_A": {"Cu": [1.8, 1.81, 1.81, 1.81]}, "next_atom_beyond_those_A": 2.95, "Voronoi_volume_A3": 8.6, "Bader_charge_e": -1.09}, "top": "Its higher end, as no barrier was found between the two.", "top_over_its_two_ends_eV": {"r²SCAN+rVV10": [1.12, 0.0]}, "top_over_the_lowest_form_eV": {"r²SCAN+rVV10": 1.12}}], "lowest_route_in_any_direction": {"hops_in_a_repeat": 2, "repeat_A": 2.52, "highest_hop": 1, "migration_barrier_eV": {"r²SCAN+rVV10": 1.12, "rev-vdW-DF2": 0.92, "RPBE+D4": 1.08}}}], "at_the_interface": [{"defect": "N on a site", "searched": {"PET-MAD": {"starts": 24, "forms": 12}, "r²SCAN+rVV10": {"forms": 8}}, "forms": [{"form": "A", "N": {"height_A": -1.65, "neighbours_A": {"Cu": [1.85, 1.96, 2.0, 2.01]}, "next_atom_beyond_those_A": 2.8, "Voronoi_volume_A3": 12.5, "from_the_nearest_Cu_site_A": 0.97, "Bader_charge_e": -1.08}, "over_the_lowest_form_eV": {"r²SCAN+rVV10": 0.0}}, {"form": "B", "N": {"height_A": -1.65, "neighbours_A": {"Cu": [1.85, 1.96, 1.99, 2.01]}, "next_atom_beyond_those_A": 2.79, "Voronoi_volume_A3": 12.6, "from_the_nearest_Cu_site_A": 0.95, "Bader_charge_e": -1.08}, "over_the_lowest_form_eV": {"r²SCAN+rVV10": 0.01}}, {"form": "C", "N": {"height_A": -2.01, "neighbours_A": {"Cu": [1.9, 1.9, 2.03, 2.03]}, "next_atom_beyond_those_A": 2.6, "Voronoi_volume_A3": 12.3, "from_the_nearest_Cu_site_A": 1.03, "Bader_charge_e": -1.11}, "over_the_lowest_form_eV": {"r²SCAN+rVV10": 0.05}}], "lowest_form_over_the_lowest_state_of_N_here_eV": {"r²SCAN+rVV10": 0.63, "rev-vdW-DF2": 0.64, "RPBE+D4": 0.61}}, {"defect": "N as an interstitial", "searched": {"PET-MAD": {"starts": 96, "forms": 50, "paths": 856}, "r²SCAN+rVV10": {"forms": 31, "paths": 13, "further_tops_looked_at": 72}}, "forms": [{"form": "A", "N": {"height_A": -0.75, "neighbours_A": {"Cu": [1.81, 1.81, 1.81]}, "next_atom_beyond_those_A": 2.54, "Voronoi_volume_A3": 11.5, "Bader_charge_e": -1.0}, "over_the_lowest_form_eV": {"r²SCAN+rVV10": 0.0}}, {"form": "B", "N": {"height_A": -0.76, "neighbours_A": {"Cu": [1.8, 1.81, 1.81]}, "next_atom_beyond_those_A": 2.63, "Voronoi_volume_A3": 11.5, "Bader_charge_e": -1.0}, "over_the_lowest_form_eV": {"r²SCAN+rVV10": 0.02}}, {"form": "C", "N": {"height_A": -0.76, "neighbours_A": {"Cu": [1.8, 1.8, 1.81]}, "next_atom_beyond_those_A": 2.63, "Voronoi_volume_A3": 11.5, "Bader_charge_e": -1.0}, "over_the_lowest_form_eV": {"r²SCAN+rVV10": 0.03}}, {"form": "D", "N": {"height_A": -0.76, "neighbours_A": {"Cu": [1.8, 1.81, 1.81]}, "next_atom_beyond_those_A": 2.65, "Voronoi_volume_A3": 11.5, "Bader_charge_e": -1.0}, "over_the_lowest_form_eV": {"r²SCAN+rVV10": 0.04}}, {"form": "E", "N": {"height_A": -0.8, "neighbours_A": {"Cu": [1.8, 1.8, 1.8]}, "next_atom_beyond_those_A": 2.61, "Voronoi_volume_A3": 11.3, "Bader_charge_e": -1.02}, "over_the_lowest_form_eV": {"r²SCAN+rVV10": 0.09}}, {"form": "F", "N": {"height_A": -0.81, "neighbours_A": {"Cu": [1.79, 1.8, 1.81]}, "next_atom_beyond_those_A": 2.7, "Voronoi_volume_A3": 11.4, "Bader_charge_e": -1.02}, "over_the_lowest_form_eV": {"r²SCAN+rVV10": 0.11}}, {"form": "G", "N": {"height_A": -0.81, "neighbours_A": {"Cu": [1.8, 1.8, 1.8]}, "next_atom_beyond_those_A": 2.79, "Voronoi_volume_A3": 11.3, "Bader_charge_e": -1.02}, "over_the_lowest_form_eV": {"r²SCAN+rVV10": 0.13}}, {"form": "H", "N": {"height_A": -0.95, "neighbours_A": {"Cu": [1.77, 1.77, 2.04, 2.07]}, "next_atom_beyond_those_A": 2.74, "Voronoi_volume_A3": 10.7, "Bader_charge_e": -1.07}, "over_the_lowest_form_eV": {"r²SCAN+rVV10": 0.13}}, {"form": "I", "N": {"height_A": -0.95, "neighbours_A": {"Cu": [1.77, 1.77, 2.03, 2.08]}, "next_atom_beyond_those_A": 2.78, "Voronoi_volume_A3": 10.7, "Bader_charge_e": -1.07}, "over_the_lowest_form_eV": {"r²SCAN+rVV10": 0.14}}], "lowest_form_over_the_lowest_state_of_N_here_eV": {"r²SCAN+rVV10": 0.0, "rev-vdW-DF2": 0.0, "RPBE+D4": 0.0}, "main_hops": [{"hop": 1, "between_forms": ["H", "E"], "atoms_that_move_A": [["N", 0.81]], "N_at_the_top": {"height_A": -0.91, "neighbours_A": {"Cu": [1.77, 1.77, 1.92]}, "next_atom_beyond_those_A": 2.42, "Voronoi_volume_A3": 11.0, "Bader_charge_e": -1.05}, "top_over_its_two_ends_eV": {"r²SCAN+rVV10": [0.03, 0.07]}, "top_over_the_lowest_form_eV": {"r²SCAN+rVV10": 0.16}}, {"hop": 2, "between_forms": ["C", "F"], "atoms_that_move_A": [["N", 1.41]], "N_at_the_top": {"height_A": -0.9, "neighbours_A": {"Cu": [1.77, 1.78, 1.9]}, "next_atom_beyond_those_A": 2.47, "Voronoi_volume_A3": 11.1, "Bader_charge_e": -1.05}, "top_over_its_two_ends_eV": {"r²SCAN+rVV10": [0.13, 0.05]}, "top_over_the_lowest_form_eV": {"r²SCAN+rVV10": 0.16}}, {"hop": 3, "between_forms": ["G", "D"], "atoms_that_move_A": [["N", 1.41]], "N_at_the_top": {"height_A": -0.89, "neighbours_A": {"Cu": [1.77, 1.78, 1.9]}, "next_atom_beyond_those_A": 2.46, "Voronoi_volume_A3": 11.1, "Bader_charge_e": -1.05}, "top_over_its_two_ends_eV": {"r²SCAN+rVV10": [0.04, 0.13]}, "top_over_the_lowest_form_eV": {"r²SCAN+rVV10": 0.17}}, {"hop": 4, "between_forms": ["I", "G"], "atoms_that_move_A": [["N", 0.83]], "N_at_the_top": {"height_A": -0.9, "neighbours_A": {"Cu": [1.77, 1.77, 1.9]}, "next_atom_beyond_those_A": 2.47, "Voronoi_volume_A3": 11.0, "Bader_charge_e": -1.05}, "top_over_its_two_ends_eV": {"r²SCAN+rVV10": [0.04, 0.05]}, "top_over_the_lowest_form_eV": {"r²SCAN+rVV10": 0.18}}], "lowest_route_along_[-101]": {"hops_in_a_repeat": 22, "repeat_A": {"[-101]": 7.55, "[1-21]": 4.36}, "highest_hop": 4, "migration_barrier_eV": {"r²SCAN+rVV10": 0.18, "rev-vdW-DF2": 0.19, "RPBE+D4": 0.23}}, "lowest_route_along_[1-21]": {"hops_in_a_repeat": 22, "repeat_A": {"[-101]": 7.55, "[1-21]": 4.36}, "highest_hop": 4, "migration_barrier_eV": {"r²SCAN+rVV10": 0.18, "rev-vdW-DF2": 0.19, "RPBE+D4": 0.23}}}], "result": {"in the perfect crystal": {"carried_in_r²SCAN+rVV10_by": "N as an interstitial", "activation_energy_eV": {"r²SCAN+rVV10": 1.12, "rev-vdW-DF2": 0.92, "RPBE+D4": 1.08}}, "along [-101]": {"carried_in_r²SCAN+rVV10_by": "N as an interstitial", "activation_energy_eV": {"r²SCAN+rVV10": 0.18, "rev-vdW-DF2": 0.19, "RPBE+D4": 0.23}}, "along [1-21]": {"carried_in_r²SCAN+rVV10_by": "N as an interstitial", "activation_energy_eV": {"r²SCAN+rVV10": 0.18, "rev-vdW-DF2": 0.19, "RPBE+D4": 0.23}}, "segregation_energy_eV_negative_if_bound": {"r²SCAN+rVV10": -0.53, "rev-vdW-DF2": -0.48, "RPBE+D4": -0.61}, "easiest_top_over_the_lowest_state_in_the_perfect_crystal_eV": {"r²SCAN+rVV10": -0.35, "rev-vdW-DF2": -0.29, "RPBE+D4": -0.38}, "easiest_direction_less_the_perfect_crystal_eV": {"r²SCAN+rVV10": -0.94, "rev-vdW-DF2": -0.73, "RPBE+D4": -0.85}, "agreement": "The methods agree on the sign. In r²SCAN+rVV10, rev-vdW-DF2 and RPBE+D4 the activation energy is lower along the interface. They span 0.21 eV, or 22% of the largest.", "with_the_segregation_energy_counted": {"about": "That difference plus the segregation energy is the change in the activation energy of the flux of N, while it's dilute and in equilibrium with the perfect crystal. A strongly bound one soon fills its sites, and then gains less.", "easiest_direction_less_the_perfect_crystal_eV": {"r²SCAN+rVV10": -1.48, "rev-vdW-DF2": -1.21, "RPBE+D4": -1.46}, "agreement": "The methods agree on the sign. In r²SCAN+rVV10, rev-vdW-DF2 and RPBE+D4 that flux has a lower activation energy along the interface. They span 0.27 eV, or 18% of the largest."}, "log10_rates": {"about": "The common logarithm of (kT/h) exp(−E/kT), per second, with that activation energy as E. The prefactor is assumed, and entropies and correlation are left out, so it may be off by a few powers of ten.", "at_100_C": {"easiest direction": {"r²SCAN+rVV10": 10.5, "rev-vdW-DF2": 10.3, "RPBE+D4": 9.8, "spread": 0.7}, "perfect crystal": {"r²SCAN+rVV10": -2.2, "rev-vdW-DF2": 0.5, "RPBE+D4": -1.7, "spread": 2.7}}, "at_400_C": {"easiest direction": {"r²SCAN+rVV10": 11.8, "rev-vdW-DF2": 11.7, "RPBE+D4": 11.4, "spread": 0.4}, "perfect crystal": {"r²SCAN+rVV10": 4.8, "rev-vdW-DF2": 6.3, "RPBE+D4": 5.1, "spread": 1.5}}}}, "structures": {"of": "N as an interstitial, at the interface, relaxed in r²SCAN+rVV10", "cell_A": [[7.5521, 4.3602, 0.0], [-7.5521, 4.3602, 0.0], [0.0, 0.0, 22.0995]], "interface_at_z_A": 11.05, "symbols": "Cu Cu Cu Cu Cu Cu Cu Cu Cu Cu Cu Cu C C C C C C C C C C C C C C C C C C C C C C C C C C Cu Cu Cu Cu Cu Cu Cu Cu Cu Cu Cu Cu Cu Cu Cu Cu Cu Cu Cu Cu Cu Cu Cu Cu Cu Cu Cu Cu Cu Cu Cu Cu Cu Cu Cu Cu Cu Cu Cu Cu Cu Cu Cu Cu Cu Cu Cu Cu Cu Cu Cu Cu Cu Cu Cu Cu Cu Cu Cu Cu Cu Cu Cu Cu Cu Cu Cu Cu Cu Cu Cu Cu C C C C C C C C C C C C C C C C C C C C C C C C C C N", "lowest_form_A": [[3.96, 5.72, 19.25], [2.7, -0.82, 19.25], [0.18, 7.9, 19.25], [6.48, -3.0, 19.25], [5.22, -0.82, 19.25], [1.45, 1.36, 19.25], [0.19, 3.54, 19.26], [6.48, 1.36, 19.26], [3.96, 1.36, 19.25], [2.7, 3.54, 19.25], [1.44, 5.73, 19.26], [5.22, 3.54, 19.25], [5.22, 5.0, 16.0], [4.83, 3.66, 16.0], [2.9, 5.67, 15.99], [2.51, 4.33, 15.99], [3.48, 3.32, 15.99], [3.09, 1.98, 15.99], [0.57, 6.34, 15.98], [0.19, 5.0, 15.98], [1.15, 3.99, 15.98], [0.77, 2.65, 15.99], [1.73, 1.64, 15.99], [1.35, 0.3, 15.99], [5.8, 2.65, 15.99], [5.41, 1.31, 15.99], [6.38, 0.3, 15.98], [6.0, -1.04, 15.99], [6.96, -2.05, 15.99], [6.58, -3.39, 16.0], [7.54, 4.33, 15.99], [7.16, 2.98, 15.99], [4.06, 0.97, 15.99], [3.67, -0.37, 15.99], [4.64, -1.38, 15.99], [4.25, 6.0, 16.0], [2.32, -0.7, 15.99], [1.93, 6.67, 15.99], [5.22, 5.0, 21.28], [3.96, -1.54, 21.28], [1.44, 7.18, 21.28], [0.19, 0.64, 21.28], [6.48, -1.54, 21.28], [2.7, 0.64, 21.28], [1.45, 2.82, 21.28], [0.18, 5.0, 21.28], [5.22, 0.63, 21.28], [3.96, 2.82, 21.28], [2.7, 5.0, 21.28], [6.48, 2.82, 21.28], [6.48, 4.27, 1.22], [5.22, -2.27, 1.22], [2.7, 6.45, 1.22], [1.45, -0.09, 1.23], [0.19, 2.09, 1.22], [3.97, -0.09, 1.23], [2.71, 2.09, 1.23], [1.45, 4.27, 1.23], [6.48, -0.09, 1.23], [5.22, 2.09, 1.22], [3.96, 4.27, 1.22], [0.19, 6.45, 1.23], [0.19, 7.91, 3.27], [6.48, -2.99, 3.26], [3.96, 5.73, 3.26], [2.71, -0.81, 3.28], [1.45, 1.37, 3.28], [5.22, -0.82, 3.27], [3.96, 1.37, 3.28], [2.71, 3.55, 3.27], [0.19, 3.54, 3.28], [6.48, 1.37, 3.28], [5.22, 3.54, 3.26], [1.45, 5.72, 3.28], [1.44, 7.18, 5.32], [0.18, 0.64, 5.32], [5.22, 5.0, 5.31], [3.96, -1.55, 5.32], [2.7, 0.64, 5.33], [6.48, -1.55, 5.32], [5.22, 0.64, 5.32], [3.97, 2.82, 5.32], [1.45, 2.82, 5.32], [0.19, 5.0, 5.33], [6.48, 2.82, 5.32], [2.71, 5.0, 5.32], [2.7, 6.46, 7.37], [1.44, -0.08, 7.36], [6.48, 4.28, 7.36], [5.22, -2.28, 7.36], [3.96, -0.1, 7.36], [0.2, 2.1, 7.36], [6.49, -0.1, 7.36], [5.22, 2.08, 7.37], [2.72, 2.1, 7.36], [1.46, 4.28, 7.36], [0.17, 6.46, 7.36], [3.97, 4.28, 7.36], [3.86, 5.79, 9.42], [2.67, -0.79, 9.4], [0.2, 7.9, 9.39], [6.6, -2.93, 9.42], [5.22, -0.8, 9.39], [1.49, 1.39, 9.4], [0.22, 3.57, 9.39], [6.49, 1.33, 9.39], [3.96, 1.32, 9.39], [2.7, 3.54, 9.39], [1.41, 5.74, 9.39], [5.22, 3.42, 9.42], [5.22, 5.0, 12.84], [3.86, 4.66, 12.81], [2.9, 5.66, 12.76], [1.54, 5.33, 12.71], [3.48, 3.32, 12.75], [2.12, 2.98, 12.71], [0.57, 6.34, 12.71], [6.77, 1.64, 12.71], [1.15, 3.99, 12.71], [7.35, -0.71, 12.72], [1.73, 1.64, 12.7], [0.38, 1.31, 12.74], [5.8, 2.65, 12.76], [4.44, 2.31, 12.73], [6.38, 0.3, 12.71], [5.03, -0.04, 12.71], [6.96, -2.05, 12.76], [5.6, -2.38, 12.81], [7.54, 4.32, 12.76], [6.19, 3.99, 12.81], [4.06, 0.97, 12.7], [2.7, 0.64, 12.69], [4.64, -1.38, 12.75], [3.28, -1.71, 12.73], [2.31, -0.71, 12.69], [0.96, 7.68, 12.71], [5.23, 5.0, 10.3]], "top_of_the_easiest_route_A": [[3.96, 5.72, 19.25], [2.7, -0.82, 19.25], [0.18, 7.9, 19.25], [6.48, -3.0, 19.25], [5.22, -0.82, 19.25], [1.45, 1.36, 19.25], [0.19, 3.54, 19.26], [6.48, 1.36, 19.26], [3.96, 1.36, 19.25], [2.7, 3.54, 19.25], [1.44, 5.73, 19.26], [5.22, 3.54, 19.25], [5.22, 5.0, 16.0], [4.83, 3.66, 16.0], [2.9, 5.67, 15.99], [2.51, 4.33, 15.99], [3.48, 3.32, 15.99], [3.09, 1.98, 15.99], [0.57, 6.34, 15.98], [0.19, 5.0, 15.98], [1.15, 3.99, 15.98], [0.77, 2.65, 15.99], [1.73, 1.64, 15.99], [1.35, 0.3, 15.99], [5.8, 2.65, 15.99], [5.41, 1.31, 15.99], [6.38, 0.3, 15.98], [6.0, -1.04, 15.99], [6.96, -2.05, 15.99], [6.58, -3.39, 16.0], [7.54, 4.33, 15.99], [7.16, 2.98, 15.99], [4.06, 0.97, 15.99], [3.67, -0.37, 15.99], [4.64, -1.38, 15.99], [4.25, 6.0, 16.0], [2.32, -0.7, 15.99], [1.93, 6.67, 15.99], [5.22, 5.0, 21.28], [3.96, -1.54, 21.28], [1.44, 7.18, 21.28], [0.18, 0.64, 21.28], [6.48, -1.54, 21.28], [2.7, 0.64, 21.28], [1.44, 2.82, 21.28], [0.18, 5.0, 21.28], [5.22, 0.64, 21.28], [3.96, 2.82, 21.28], [2.7, 5.0, 21.28], [6.48, 2.82, 21.28], [6.48, 4.29, 1.22], [5.22, -2.26, 1.23], [2.7, 6.46, 1.22], [1.45, -0.08, 1.22], [0.19, 2.1, 1.23], [3.97, -0.08, 1.22], [2.71, 2.1, 1.22], [1.45, 4.28, 1.23], [6.48, -0.08, 1.23], [5.22, 2.1, 1.22], [3.96, 4.28, 1.22], [0.19, 6.46, 1.23], [0.19, 7.93, 3.26], [6.48, -2.98, 3.28], [3.96, 5.74, 3.28], [2.71, -0.8, 3.27], [1.45, 1.38, 3.27], [5.22, -0.8, 3.28], [3.97, 1.38, 3.27], [2.7, 3.56, 3.26], [0.18, 3.56, 3.28], [6.48, 1.38, 3.28], [5.22, 3.56, 3.27], [1.44, 5.74, 3.27], [1.44, 7.2, 5.31], [0.19, 0.67, 5.32], [5.22, 5.03, 5.33], [3.96, -1.52, 5.33], [2.71, 0.66, 5.31], [6.48, -1.52, 5.35], [5.22, 0.65, 5.34], [3.96, 2.83, 5.3], [1.44, 2.83, 5.32], [0.18, 5.02, 5.33], [6.49, 2.85, 5.31], [2.7, 5.01, 5.31], [2.69, 6.44, 7.34], [1.44, -0.07, 7.35], [6.49, 4.33, 7.34], [5.22, -2.22, 7.4], [3.94, -0.05, 7.39], [0.22, 2.1, 7.4], [6.46, -0.07, 7.4], [5.25, 2.15, 7.33], [2.71, 2.12, 7.35], [1.43, 4.28, 7.35], [0.19, 6.48, 7.36], [3.96, 4.29, 7.35], [3.95, 5.73, 9.39], [2.51, -1.02, 9.4], [0.13, 7.95, 9.38], [6.5, -2.92, 9.41], [5.16, -0.74, 9.52], [1.55, 1.34, 9.45], [0.16, 3.54, 9.41], [6.5, 1.42, 9.4], [4.07, 1.69, 9.4], [2.67, 3.63, 9.38], [1.36, 5.66, 9.38], [5.26, 3.7, 9.37], [5.22, 5.0, 12.71], [3.86, 4.67, 12.71], [2.9, 5.68, 12.72], [1.54, 5.34, 12.7], [3.48, 3.32, 12.72], [2.12, 2.99, 12.71], [0.57, 6.34, 12.7], [6.77, 1.65, 12.71], [1.15, 4.0, 12.69], [7.35, -0.7, 12.7], [1.74, 1.65, 12.74], [0.38, 1.31, 12.71], [5.8, 2.65, 12.72], [4.44, 2.32, 12.76], [6.38, 0.31, 12.73], [5.03, -0.03, 12.79], [6.96, -2.04, 12.71], [5.61, -2.38, 12.73], [7.54, 4.33, 12.71], [6.19, 4.0, 12.7], [4.06, 0.98, 12.81], [2.7, 0.64, 12.8], [4.64, -1.37, 12.78], [3.28, -1.7, 12.78], [2.32, -0.7, 12.79], [0.96, 7.69, 12.73], [3.61, 0.16, 10.15]]}, "run_times": ["r²SCAN+rVV10 stresses of the perfect crystal, for its lattice, in the DFT code (1 atoms): 5 s on 16 vCPUs (AMD EPYC).", "search for forms and paths on the learned potential PET-MAD, 21 runs (108 to 137 atoms): 2 to 1,778 s each on 8 vCPUs (AMD EPYC, Intel Xeon).", "search for forms and paths on the learned potential PET-MAD (137 atoms): 9,264 s on 16 vCPUs (AMD EPYC).", "force constants on the learned potential PET-MAD, from which DFT's optimiser starts, 15 runs (136 to 137 atoms): 40 to 373 s each on 8 vCPUs (AMD EPYC, Intel Xeon).", "r²SCAN+rVV10 relaxations of forms, paths and saddles in the DFT code, 21 runs (136 to 137 atoms): 16 to 406 s each on one H100.", "r²SCAN+rVV10 single point, with a search for lower electronic states, in the DFT code, 21 runs (108 to 137 atoms): 36 to 55 s each on one H100.", "rev-vdW-DF2 stresses of the perfect crystal, for its lattice, in the DFT code (1 atoms): 6 s on 16 vCPUs (AMD EPYC).", "rev-vdW-DF2 single point, with a search for lower electronic states, in the DFT code, 10 runs (108 to 137 atoms): 22 to 33 s each on one H100.", "RPBE+D4 stresses of the perfect crystal, for its lattice, in the DFT code (1 atoms): 6 s on 16 vCPUs (AMD EPYC).", "RPBE+D4 single point, with a search for lower electronic states, in the DFT code, 10 runs (108 to 137 atoms): 22 to 32 s each on one H100.", "r²SCAN+rVV10 relaxations of forms, paths and saddles in the DFT code, 4 runs (108 to 109 atoms): 319 to 743 s each on 8 vCPUs (AMD EPYC 9755).", "r²SCAN+rVV10 single point, with a search for lower electronic states, in the DFT code (108 atoms): 32 s on one H200.", "rev-vdW-DF2 single point, with a search for lower electronic states, in the DFT code (108 atoms): 24 s on one H200.", "RPBE+D4 single point, with a search for lower electronic states, in the DFT code (108 atoms): 24 s on one H200."]}